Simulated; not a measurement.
{"formula": "WMo3Se2S6", "space_group": "P-6m2", "property": "point defect", "of": {"defect": "Se vacancy"}, "method": {"name": "r²SCAN+rVV10 supercell at one k-point, searched from several starting structures in PBEsol, corrected for its size, and set against HSE06's band edges", "program": "VASP 6.6.1, with our DFT code for the band edges and the permittivity, and pydefect 0.10.1 for the correction", "known_error": "Seven anion vacancies' levels were 0.6 eV from measured ones on average; formation energies were 0.5 eV off for Schottky and Frenkel pairs, nearly all in halides, and a like calculation of neutral oxygen vacancies was 0.8 eV off."}, "caution": "Some of these results are doubtful; see the notes after them.", "structure": {"cell": {"a": 3.203, "c": 25.239}, "sites": [["W", "1a", 0, 0, 0], ["Mo", "1b", 0, 0, 0.5], ["Mo", "2h", "1/3", "2/3", 0.2459], ["Se", "2h", "1/3", "2/3", 0.4329], ["S", "2g", 0, 0, 0.1846], ["S", "2g", 0, 0, 0.3072], ["S", "2h", "1/3", "2/3", 0.0615]], "relaxed_in": "r²SCAN+rVV10", "starting_structure": "a calculated one from the Alexandria database"}, "values": {"host_band_gap_eV": 1.17, "stable_charges": [0], "transition_levels": [], "formation_energy_with_fermi_level_at_valence_band_top_eV": {"0": 1.41, "-1": 2.67}, "formation_energy_with_fermi_level_in_mid_gap_eV": 1.41, "growth_for_these_energies": {"favours_the_defect": "most", "chemical_potentials_from_elements_at_0_K_eV": {"Se": -1.02}, "in_equilibrium_with": ["the phases into which the crystal would decompose, in its place", "elemental W", "solid MoS₂ from the Materials Project", "solid WS₂ from the Materials Project", "solid Mo₃Se₄S₂ from our own calculations"]}, "opposite_growth": {"chemical_potentials_from_elements_at_0_K_eV": {"Se": 0.0}, "in_equilibrium_with": ["the phases into which the crystal would decompose, in its place", "elemental Se"], "adds_to_formation_energy_eV": 1.02}}, "ground_state": {"method": "r²SCAN+rVV10", "program": "our DFT code", "energy_above_hull_meV_per_atom": 10, "magnetic_order": "none"}, "notes_on_the_results": {"notes": ["Charges from +2 to −2 were calculated, in a supercell of 108 atoms whose images lie 9.6 Å apart. There, at one mean-value k-point, away from Γ, VASP relaxed nine defect structures with PBEsol, and then, with r²SCAN+rVV10, the best at each charge that the defect held. A relaxation stops, often at its first step in the second functional, once it is predicted to gain under 4 meV more in the first or 8 meV in the second, and that gain is counted. One that runs out of steps may have up to 50 meV left. The size correction (after Kumagai and Oba) uses a static permittivity taken as 6.0 to 15.0 by axis. In our DFT code's perturbation theory with r²SCAN a polar vibration is too near zero in frequency to fix the permittivity, and that vibration is taken as real and very soft.", "Aligned by the mean electrostatic potential, HSE06's valence-band top lies 0.25 eV below r²SCAN+rVV10's, and its conduction-band bottom 0.07 eV above r²SCAN+rVV10's, whose gap is 0.84 eV with the supercell's settings. These values leave out spin–orbit coupling, which hardly changes the ground state's gap. Unless it is said below, a deep level stays put while those edges move, so its depth changes by that edge's shift.", "The defect is neutral at every Fermi level, with no level in the gap. No negative state was found to be stable in the gap (though the crossing (0/−1) lies only 0.08 eV inside the conduction band).", "At a charge of 0, its 3 nearest Mo (at first 2.51 Å away) move about 0.05 Å inwards.", "These energies put the crystal 10 meV per atom above its competing phases of other formulas, which is within the functional's error, so it is taken as level with them, which narrows the chemical potentials' range or fixes them.", "These further numbers aren't settled. A state at a charge of −2 isn't counted, since a carrier is too loosely held for this method to be trusted on its energy. If it is counted, then by r²SCAN+rVV10's own states, at 0, −1 and −2, (0/−2) lies 0.10 eV below the conduction-band bottom. A carrier in a wide orbital is counted from its band edge there, and moves with it from r²SCAN to HSE06. The energy of so spread an electron depends on the cell. At its one k-point, the perfect crystal's lowest empty level lies 0.33 eV above the conduction-band bottom.", "At a charge of −1, where it isn't stable, the last carriers may be the band's own, which only so small a cell holds near the defect.", "The remaining notes are on the crystal's structure and ground state.", "The crystal's relaxation began in space group P3m1 with 12 atoms in the primitive cell, and ended within 0.03 Å of the higher symmetry of space group P-6m2.", "At its size, the gap in r²SCAN+rVV10 is typically 20 to 40% too narrow, by our tests, and can be under half the real one."]}, "run_times": {"this_property": ["Our DFT code, r²SCAN single point, 2 runs (12 atoms): 10 s (49 k-points) and 20 s (288 k-points) on 4 vCPUs (AMD EPYC).", "Our DFT code, r²SCAN single point with band energies (12 atoms, 200 k-points, bands at 91 k-points): 13 s on 16 vCPUs (AMD EPYC).", "Our DFT code, r²SCAN single point with band energies (12 atoms, 200 k-points, bands at 13 k-points): 20 s on 4 vCPUs (AMD EPYC).", "Our DFT code, HSE06 single point with band energies (12 atoms, 162 k-points, bands at 2 k-points): 3.8 min on 16 vCPUs (AMD EPYC).", "Our DFT code, HSE06 single point (12 atoms, 162 k-points): 1.7 min on 16 vCPUs (AMD EPYC).", "Our DFT code, r²SCAN single point with band energies (12 atoms, 162 k-points, bands at 4 k-points): 11 s on 4 vCPUs (AMD EPYC).", "Our DFT code, r²SCAN DFPT Γ-point phonons, permittivity and Born charges with their ground state (12 atoms, 200 k-points, further k-points of its own for the field's response): 63 s on 16 vCPUs (AMD EPYC).", "pydefect, finite-size charge corrections, 9 runs: 2 to 3 s each on 4 vCPUs, summing to 22 s.", "Its runs, timed or not, include those on the perfect crystal, and any on an element, but not those behind its hull of competing phases."]}}